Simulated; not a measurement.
{"formula": "K5(AsO4)F2", "space_group": "Amm2", "property": "orbital make-up of the electronic states", "method": {"name": "r²SCAN, with Löwdin's projections of the states", "program": "our DFT code", "known_error": "In our tests on 61 crystals, our DFT code and VASP agreed within 0.05 eV on a centre and 1 point on a share nine times in ten, but another choice of orbitals often changes a share by 10 to 60% of itself, and typically moves a centre by 0.1 eV, or by 0.3 for an early metal's d and 0.7 for a metal's p."}, "notes": ["Our DFT code projects the states on free atoms' orbitals, made orthogonal by Löwdin's method, and our own script averages over energy, so counts and shares are approximate.", "A shell's centre is the mean energy of the middle 80% of its filled states, over all its element's atoms, and its marks are the means around their 10% and 90% points. Its count includes its share of the bonds, so a formally empty shell has one too.", "What a shell has below the lowest energy that is counted, as in the 2s bands of N, O and F, is left out, so its count can be short.", "Energies are from the valence-band top, and states are counted down to −12 eV, or −17 for K 3p and As 4s. A shell may have gaps between its marks, so its centre is a mean and needn't be a level. Weight in a distant band can pull a mark far out, and the centre too.", "The shares of the highest filled and the lowest empty state are means over any states that are degenerate with them. Those within 0.3 eV can differ, since a flatter band nearby can outweigh that state.", "The remaining notes are on the crystal's structure and ground state.", "The gap in r²SCAN is typically 20 to 30% too narrow, by our tests."], "caution": "Some of these results are doubtful; see the notes after them.", "structure": {"cell": {"a": 7.625, "b": 9.568, "c": 6.182}, "sites": [["K", "2a", 0, 0, 0], ["K", "8f", 0.2625, 0.1856, 0.4849], ["As", "2b", 0.5, 0, 0.9849], ["O", "4c", 0.3189, 0, 0.1456], ["O", "4e", 0.5, 0.1428, 0.821], ["F", "4d", 0, 0.2173, 0.7456]], "relaxed_in": "r²SCAN", "starting_structure": "a calculated one from the Alexandria database"}, "values": {"filled_shells": {"K 3p": {"electrons_per_atom": 6.0, "centre_eV": -11.62, "lower_mark_eV": -11.9, "upper_mark_eV": -11.4}, "As 4s": {"electrons_per_atom": 0.5, "centre_eV": -7.08, "lower_mark_eV": -7.2, "upper_mark_eV": -7.0}, "As 4p": {"electrons_per_atom": 1.2, "centre_eV": -3.6, "lower_mark_eV": -3.7, "upper_mark_eV": -3.0}, "O 2p": {"electrons_per_atom": 5.1, "centre_eV": -1.35, "lower_mark_eV": -4.3, "upper_mark_eV": -0.1}, "F 2p": {"electrons_per_atom": 5.8, "centre_eV": -1.96, "lower_mark_eV": -2.2, "upper_mark_eV": -1.6}}, "shares_within_0.3_eV_of_the_valence_band_top_percent": {"O 2p": 97, "the rest": 2}, "shares_within_0.3_eV_of_the_conduction_band_bottom_percent": {"O 2p": 5, "As 4s": 2, "the rest": 92}, "shares_of_the_highest_filled_state_percent": {"O 2p": 98, "the rest": 2}, "shares_of_the_lowest_empty_state_percent": {"O 2p": 4, "As 4s": 2, "the rest": 94}}, "ground_state": {"method": "r²SCAN", "program": "our DFT code", "energy_above_hull_meV_per_atom": 33, "magnetic_order": "none"}, "notes_on_the_results": {"notes": ["The highest energy at which K 3p holds most of the states is −11.29 eV, and the next band begins 4.10 eV above that.", "The rest of the states lies in shells that aren't named, such as most elements' outer s, or in no orbital, as between the atoms. At the conduction-band bottom it is so large that the named shells are a poor description. Most metals' empty p shells aren't projected on, so their neighbours' counts and shares take in part of that weight."]}, "run_times": {"this_property": ["Our DFT code, r²SCAN single point with density of states (12 atoms, 100 k-points, 968-point k-mesh for the density of states): 34 s on 16 vCPUs (Intel Xeon)."]}}